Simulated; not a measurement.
{"formula": "CuI", "space_group": "P4/nmm", "property": "orbital make-up of the electronic states", "method": {"name": "r²SCAN+rVV10, with Löwdin's projections of the states", "program": "our DFT code", "known_error": "In our tests on 61 crystals, our DFT code and VASP agreed within 0.05 eV on a centre and 1 point on a share nine times in ten, but another choice of orbitals often changes a share by 10 to 60% of itself, and typically moves a centre by 0.1 eV, or by 0.3 for an early metal's d and 0.7 for a metal's p."}, "notes": ["Our DFT code projects the states on free atoms' orbitals, made orthogonal by Löwdin's method, and our own script averages over energy, so counts and shares are approximate.", "A shell's centre is the mean energy of the middle 80% of its filled states, over all its element's atoms, and its marks are the means around their 10% and 90% points. Its count includes its share of the bonds, so a formally empty shell has one too.", "Energies are from the valence-band top, and states are counted down to −12 eV, or −17 for I 5p. A shell may have gaps between its marks, so its centre is a mean and needn't be a level. Weight in a distant band can pull a mark far out, and the centre too.", "The shares of the highest filled and the lowest empty state are means over any states that are degenerate with them. Those within 0.3 eV can differ, since a flatter band nearby can outweigh that state.", "These states are calculated without spin–orbit coupling, which would split I 5p.", "The remaining notes are on the crystal's structure and ground state.", "r²SCAN binds monovalent Cu in halides too weakly against divalent Cu and the metal, by 0.3 to 0.5 eV for each Cu atom in our tests against measurement. So it makes the real CuCl, CuBr and CuI unstable, and halides with less Cu too stable.", "r²SCAN+rVV10 puts Cu's and Ag's filled d levels too high, so such a compound's gap is typically 1 to 2 eV too narrow, and can close.", "With spin–orbit coupling a gap in r²SCAN+rVV10 is usually too narrow, so it needn't be nearer the real one than the gap without."], "caution": "Some of these results are doubtful; see the notes after them.", "values": {"filled_shells": {"Cu 3d": {"electrons_per_atom": 9.9, "centre_eV": -1.92, "lower_mark_eV": -3.5, "upper_mark_eV": -0.9}, "I 5p": {"electrons_per_atom": 5.4, "centre_eV": -3.74, "lower_mark_eV": -5.6, "upper_mark_eV": -0.8}}, "shares_within_0.3_eV_of_the_valence_band_top_percent": {"I 5p": 52, "Cu 3d": 47, "the rest": 1}, "shares_within_0.3_eV_of_the_conduction_band_bottom_percent": {"I 5p": 23, "Cu 3d": 1, "the rest": 76}, "shares_of_the_highest_filled_state_percent": {"I 5p": 56, "Cu 3d": 43}, "shares_of_the_lowest_empty_state_percent": {"I 5p": 20, "Cu 3d": 1, "the rest": 79}}, "structure": {"origin_choice": 2, "cell": {"a": 4.055, "c": 6.353}, "sites": [["Cu", "2a", 0.75, 0.25, 0], ["I", "2c", 0.25, 0.25, 0.2665]], "relaxed_in": "r²SCAN+rVV10", "starting_structure": "a calculated one from the Materials Project"}, "ground_state": {"method": "r²SCAN+rVV10", "program": "our DFT code", "energy_above_hull_meV_per_atom": 27, "magnetic_order": "none"}, "notes_on_the_results": {"notes": ["The rest of the states lies in shells that aren't named, such as most elements' outer s, or in no orbital, as between the atoms. At the conduction-band bottom it is so large that the named shells are a poor description. Most metals' empty p shells aren't projected on, so their neighbours' counts and shares take in part of that weight.", "The remaining notes are on the crystal's structure and ground state.", "Another structure of this formula, one from the Materials Project in space group P3m1, lies 13 meV per atom below the crystal."]}, "run_times": {"this_property": ["Our DFT code, r²SCAN+rVV10 single point with density of states (4 atoms, 144 k-points, 1,764-point k-mesh for the density of states): 14 s on 4 vCPUs (AMD EPYC)."]}}